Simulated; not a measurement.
{"formula": "Rb2TlInF6", "space_group": "R-3", "property": "Bader charges", "method": {"name": "r²SCAN, with Bader's analysis of the density", "program": "our DFT code", "known_error": "In our tests on over 100 crystals, our DFT code's and VASP's mean charges of an element differed by 0.01 e in the median, and by about 0.3 e at most, in perchlorates, where our DFT code's match a calculation with all the electrons."}, "notes": ["A Bader charge is not an oxidation state: in a salt it's usually smaller, and in an alloy it also counts how the atoms share the space.", "Our own script averages the atoms' charges, and gives any maximum of the density on a bond between two like atoms of a non-metal or metalloid to those atoms.", "The values leave out spin–orbit coupling.", "The remaining notes are on the crystal's structure and ground state.", "Without spin–orbit coupling, the gap in r²SCAN of a halide of Tl or Pb is typically about 10% too narrow.", "With spin–orbit coupling a gap in r²SCAN is usually too narrow, so it needn't be nearer the real one than the gap without."], "structure": {"cell": {"a": 6.683, "c": 15.383}, "sites": [["Rb", "6c", 0, 0, 0.2581], ["Tl", "3a", 0, 0, 0], ["In", "3b", 0, 0, 0.5], ["F", "18f", 0.0541, 0.2769, 0.5785]], "relaxed_in": "r²SCAN", "starting_structure": "a calculated one from the Alexandria database"}, "values": {"mean_charges_e": {"Rb": 0.91, "Tl": 0.89, "In": 2.16, "F": -0.81}, "mean_basin_volumes_Å3": {"Rb": 27.4, "Tl": 29.1, "In": 11.2, "F": 17.2}}, "ground_state": {"method": "r²SCAN", "program": "our DFT code", "energy_above_hull_meV_per_atom": 3, "magnetic_order": "none"}, "run_times": {"this_property": ["Our DFT code, r²SCAN single point with Bader charges (10 atoms, 6×6×6 k-mesh): 23 s on 4 vCPUs (Intel Xeon)."]}}